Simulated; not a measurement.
{"formula": "C15H15N5O3Zn", "space_group": "P-1", "property": "band gap", "method": {"name": "HSE06, without phonons or spin–orbit coupling, but for the values that name the coupling", "program": "dft", "known_error": ""}, "notes": ["HSE06's band edges were sought on its k-mesh, at points where the ground state's bands lie at or near their edges, and where its own levels pointed to a narrower gap. So a place that symmetry doesn't fix is usually taken from those bands, and is only rough.", "Coordinates of k are in the reciprocal axes of the conventional cell."], "values": {"band_gap_eV": 3.42, "gap_type": "indirect", "valence_top_at": "zone-boundary point k = (0.5, 0, 0.5)", "conduction_bottom_at": "zone-boundary point k = (0, 0.5, −0.5)", "least_direct_gap_eV": 3.46, "least_direct_gap_at": "near k = (0.2, −0.3, 0.02)", "band_gap_with_spin_orbit_eV": 3.42}, "structure": {"cell": {"a": 8.446, "b": 9.469, "c": 10.879, "alpha": 89.3, "beta": 63.16, "gamma": 82.52}, "sites": [["Zn", "2i", 0.2051, 0.1863, 0.1443], ["C", "2i", 0.0177, 0.9395, 0.1786], ["C", "2i", 0.0446, 0.4804, 0.1336], ["C", "2i", 0.1718, 0.6455, 0.7702], ["C", "2i", 0.1742, 0.9143, 0.0343], ["C", "2i", 0.1675, 0.1595, 0.43], ["C", "2i", 0.2484, 0.5067, 0.7594], ["C", "2i", 0.2829, 0.6437, 0.3308], ["C", "2i", 0.3003, 0.7537, 0.4073], ["C", "2i", 0.3734, 0.0494, 0.8664], ["C", "2i", 0.3808, 0.2641, 0.4362], ["C", "2i", 0.3921, 0.2706, 0.3069], ["C", "2i", 0.3822, 0.6295, 0.1893], ["C", "2i", 0.4174, 0.8487, 0.3375], ["C", "2i", 0.4829, 0.1595, 0.8074], ["C", "2i", 0.4983, 0.273, 0.8862], ["O", "2i", -0.0059, 0.955, 0.7475], ["O", "2i", 0.0914, 0.15, 0.7846], ["O", "2i", 0.4122, 0.2895, 0.0189], ["N", "2i", 0.0116, 0.3478, 0.1627], ["N", "2i", 0.1086, 0.4293, 0.8213], ["N", "2i", 0.2379, 0.1935, 0.5122], ["N", "2i", 0.2579, 0.2044, 0.3043], ["N", "2i", 0.2734, 0.0348, -0.0043], ["H", "2i", 0.0534, 0.1034, 0.4623], ["H", "2i", 0.1132, 0.3202, 0.8256], ["H", "2i", 0.1237, 0.8894, 0.9615], ["H", "2i", 0.1759, 0.5121, 0.0795], ["H", "2i", 0.1897, 0.1694, 0.6158], ["H", "2i", 0.2337, 0.7403, 0.7343], ["H", "2i", 0.1926, 0.5669, 0.3838], ["H", "2i", 0.2612, 0.8184, 0.0363], ["H", "2i", 0.2231, 0.7644, 0.5185], ["H", "2i", 0.3862, 0.4577, 0.7154], ["H", "2i", 0.3786, 0.9706, 0.7915], ["H", "2i", 0.3764, 0.5402, 0.1306], ["H", "2i", 0.4339, 0.9344, 0.3944], ["H", "2i", 0.4593, 0.303, 0.4804], ["H", "2i", 0.4839, 0.3176, 0.2162]], "relaxed_in": "r²SCAN+rVV10", "starting_structure": "a measured one from the Crystallography Open Database"}, "ground_state": {"method": "r²SCAN+rVV10", "program": "dft", "energy_above_hull_meV_per_atom": 181, "band_gap_eV": 2.67, "magnetic_order": "none"}, "notes_on_the_results": {"notes": ["Spin–orbit coupling doesn't change the gap in r²SCAN on this structure, and so is taken not to change HSE06's.", "The remaining notes are on the crystal's structure and ground state.", "Its volume ends 7% smaller than in the measured structure from which it began. The calculation leaves out thermal and zero-point expansion."]}, "run_times": {"this_property": ["HSE06 single point with band energies (78 atoms, 12 k-points, bands at 7 k-points): 72 s on 32 vCPUs (Intel Xeon).", "r²SCAN single point, 2 runs (78 atoms): 17 s (60 k-points) and 21 s (18 k-points) on 16 vCPUs.", "r²SCAN single point with band energies, 3 runs (78 atoms, 18 k-points): from 13 s (bands at 29 k-points) to 27 s (bands at 70 k-points) on 16 vCPUs (AMD EPYC), summing to 55 s.", "r²SCAN+SOC single point with band energies (78 atoms, 18 k-points, with a search for the band edges over many further k-points): 30 s on 16 vCPUs (AMD EPYC).", "Together these used 71 vCPU-minutes.", "Of these, the runs added for a study of the band edges with spin–orbit coupling (methods run: r²SCAN, r²SCAN+SOC) used 33 vCPU-minutes.", "A calculation may also rest on runs that weren't added for it."]}}